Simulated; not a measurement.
{"formula": "CeIrGe", "space_group": "Pnma", "property": "orbital make-up of the electronic states", "method": {"name": "r²SCAN, with Löwdin's projections of the states", "program": "our DFT code", "known_error": "In our tests on 61 crystals, our DFT code and VASP agreed within 0.05 eV on a centre and 1 point on a share nine times in ten, but another choice of orbitals often changes a share by 10 to 60% of itself, and typically moves a centre by 0.1 eV, or by 0.3 for an early metal's d and 0.7 for a metal's p."}, "notes": ["Our DFT code projects the states on free atoms' orbitals, made orthogonal by Löwdin's method, and our own script averages over energy, so counts and shares are approximate.", "A shell's centre is the mean energy of the middle 80% of its filled states, over all its element's atoms, and its marks are the means around their 10% and 90% points. Its count includes its share of the bonds, so a formally empty shell has one too.", "Energies are from the Fermi level, and states are counted down to −12 eV, or −17 for Ce 5d, Ge 4s and Ge 4p. A shell may have gaps between its marks, so its centre is a mean and needn't be a level. Weight in a distant band can pull a mark far out, and the centre too.", "Densities of states are of both spins, and are converged to about 5%, except beside narrow peaks and in dips. Those at the Fermi level are averaged over about 0.1 eV, so beside a steep edge they take in its tail.", "The rest of the states lies in shells that aren't named, such as most elements' outer s, or in no orbital, as between the atoms. Most metals' empty p shells aren't projected on, so their neighbours' counts and shares take in part of that weight.", "The d shell of Ce is wide enough to take in part of the neighbours' states, so its weight in the filled states and at the Fermi level can be too high.", "These states are calculated without spin–orbit coupling, which would split Ce 4f and Ir 5d.", "The remaining notes are on the crystal's structure and ground state.", "r²SCAN leaves the 4f electron of trivalent Ce at the Fermi level, which can make an insulator a metal. A partly filled 4f shell has several states in r²SCAN, and a calculation can end in one that is up to 0.1 eV per atom above the lowest.", "r²SCAN can give a metal moments that are too large, or that the real one lacks, and can choose the wrong order."], "structure": {"cell": {"a": 7.11, "b": 4.407, "c": 7.54}, "sites": [["Ce", "4c", 0.016, 0.25, 0.1992], ["Ir", "4c", 0.2874, 0.25, 0.9109], ["Ge", "4c", 0.176, 0.25, 0.5834]], "relaxed_in": "r²SCAN", "starting_structure": "a measured one from the Crystallography Open Database"}, "values": {"filled_shells": {"Ce 5d": {"electrons_per_atom": 2.4, "centre_eV": -2.8, "lower_mark_eV": -7.2, "upper_mark_eV": -0.5}, "Ce 4f": {"electrons_per_atom": 1.1, "centre_eV": -0.7, "lower_mark_eV": -2.9, "upper_mark_eV": 0.0}, "Ir 5d": {"electrons_per_atom": 7.9, "centre_eV": -2.77, "lower_mark_eV": -4.4, "upper_mark_eV": -1.3}, "Ge 4s": {"electrons_per_atom": 1.3, "centre_eV": -9.0, "lower_mark_eV": -9.8, "upper_mark_eV": -4.4}, "Ge 4p": {"electrons_per_atom": 2.7, "centre_eV": -3.21, "lower_mark_eV": -5.1, "upper_mark_eV": -0.5}}, "states_at_the_fermi_level_per_eV_per_atom": 1.29, "mean_states_per_eV_per_atom_in_ranges_from_the_fermi_level": {"−1.5 to 0 eV": 0.78, "−0.3 to 0 eV": 1.11, "0 to 0.3 eV": 1.24, "0 to 1.5 eV": 2.99}, "shares_at_the_fermi_level_percent": {"Ce 4f": 60, "Ge 4p": 12, "Ce 5d": 12, "Ir 5d": 11, "Ge 4s": 1, "the rest": 4}, "states_at_the_fermi_level_per_eV_per_atom_of_its_element": {"Ce 5d": 0.47, "Ce 4f": 2.32, "Ir 5d": 0.43, "Ge 4s": 0.026, "Ge 4p": 0.47}}, "ground_state": {"method": "r²SCAN", "program": "our DFT code", "energy_above_hull_meV_per_atom": 0, "magnetic_order": "ferromagnetic"}, "notes_on_the_results": {"notes": ["Within 1.5 eV of the Fermi level the density of states, per eV and atom and averaged over about 0.1 eV, is highest (5.11) at +1.25 eV. It stays above half of that from +0.53 to +1.48 eV. Within 1.5 eV of the Fermi level it is lowest (0.62) at −1.45 eV."]}, "run_times": {"this_property": ["Our DFT code, r²SCAN single point with density of states (12 atoms, 200 k-points, 1,350-point k-mesh for the density of states, spin-polarised): 1.8 min on 16 vCPUs (AMD EPYC)."]}}